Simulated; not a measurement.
{"formula": "Mn2Ni4GaAl", "space_group": "P4/mmm", "property": "magnetocrystalline anisotropy and orbital moments", "method": {"name": "r²SCAN with spin–orbit coupling, in the projected form, by second variation, summed by tetrahedra", "program": "dft", "known_error": "On 20 ferromagnetic metals in our tests, given their measured structures and orders, it had the measured easy direction for 16 and the anisotropy constant within a factor of two for 10, but another order can reverse its sign. r²SCAN has no unique form for spins that can tilt. On 60 random magnets with small cells, in the DFT code but with smearing, older PAW data and coarser k-meshes, the spin–orbit part in its multicollinear form, which we trust less, differed from the projected form's by a median of 21%, and had the other sign for 6. In the projected form, second variation came within 10% of self-consistent runs for 56 of the 58 of those that had both."}, "notes": ["The anisotropy is for 0 K, and includes the dipolar energy. We haven't tested the orbital moments against measurements.", "An element's sites are numbered as they come in the structure.", "The remaining notes are on the crystal's structure and ground state.", "r²SCAN can give a metal moments that are too large, or that the real one lacks, and can choose the wrong order."], "structure": {"cell": {"a": 3.927, "c": 6.223}, "sites": [["Mn", "1a", 0, 0, 0], ["Mn", "1d", 0.5, 0.5, 0.5], ["Ni", "4i", 0, 0.5, 0.2485], ["Ga", "1b", 0, 0, 0.5], ["Al", "1c", 0.5, 0.5, 0]], "relaxed_in": "r²SCAN", "starting_structure": "a calculated one from the Open Quantum Materials Database"}, "values": {"anisotropy_constant_MJ_per_m3": -0.31, "anisotropy_energy_meV_per_magnetic_atom": -0.03, "easy_plane_at_right_angles_to": "c", "direction_is_clear_of_the_k_point_error": true, "field_that_turns_it_out_of_the_plane_T": 0.65, "spin_magnetisation_T": 1.18, "orbital_moments_μB": {"spins along c": {"Mn1": 0.018, "Mn2": 0.017, "Ni": 0.039}, "spins along a": {"Mn1": 0.016, "Mn2": 0.015, "Ni": 0.028}}}, "ground_state": {"method": "r²SCAN", "program": "dft", "energy_above_hull_meV_per_atom": 0, "magnetic_order": "ferromagnetic"}, "notes_on_the_results": {"notes": ["Spin–orbit coupling is added to the collinear state by second variation. In r²SCAN the spin moments within atomic spheres are Mn1 3.60, Mn2 3.67, Ni 0.64, Ga −0.03, Al −0.05 μB. The magnetic atoms are taken to be those of Mn1, Mn2 and Ni.", "The spins lie in the plane at right angles to c. Along c they cost 0.0305 meV per magnetic atom more, so K = −0.305 MJ/m³, to within about 0.020 from the k-points and how they are summed.", "In meV per magnetic atom, the energy along a less that along c is made of −0.0308 from spin–orbit coupling in second variation with smearing, −0.0027 from removing the smearing and +0.0030 from the dipolar fields between the atoms (without a sample's shape). Half the change in each element's spin–orbit energy is Mn −0.0019, Ni −0.0244, Ga −0.0045, Al −0.0004. That splits what two elements cause together equally between them, and would add up to the first part if second order were exact.", "Orbital moments are means over a site's atoms, projected on orthogonalised (Löwdin) atomic orbitals, in second variation, and positive where parallel to the atom's spin.", "As a magnet it has no easy axis, and so no magnetic hardness.", "The dipolar part is summed over the spin density of the run without spin–orbit coupling. It leaves out each atom's field on itself, taking an atom to be all the points that lie nearest to it.", "In its projected form, r²SCAN sees the spin density only along the direction that is being tested, so a tilt of the spins away from that direction has no exchange field.", "The finest k-mesh has 3,456 points. The directions' energies are summed on it by tetrahedra, which have no smearing but converge more slowly with the k-mesh. The density, the spin and orbital moments and the elements' shares have a Gaussian smearing of 0.1 eV. The PAW data and the cutoff, of 528 eV, are the defaults of the DFT code."]}, "run_times": {"this_property": ["r²SCAN single point (8 atoms, 432 k-points, spin-polarised): 29 s on 4 vCPUs (Intel Xeon).", "NumPy and SciPy, dipolar sum over the spin density: 5 s on 4 vCPUs (Intel Xeon).", "r²SCAN single point with force-theorem magnetic anisotropy, continued from the converged state (8 atoms, 432 k-points, 3,456-point k-mesh for the non-self-consistent bands, spin-polarised): 4.0 min on 4 vCPUs (Intel Xeon).", "Together these used 18 vCPU-minutes."]}}